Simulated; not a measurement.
{"formula": "Mg3Au4", "space_group": "R-3", "property": "plasma frequency and Fermi velocity", "method": {"name": "r²SCAN", "program": "The DFT code and BoltzTraP2 26.3.1", "known_error": "In our tests on 28 metals, its plasma frequencies missed the measured ones by 13% in the median and were mostly too high, most of all in the magnets Fe and FeSn, at 1.7 and 2.6 times the measured."}, "notes": ["BoltzTraP2 interpolated the bands from 10178 irreducible k-points. The sums over the Fermi surface are at 300 K, without spin–orbit coupling. The plasma frequency is Drude's, unscreened. All electrons are taken to have one mean free path λ, which isn't calculated. Correlations that make electrons heavier are left out."], "values": {"plasma_frequency_eV": 6.43, "rms_fermi_velocity_1e5_m_per_s": 10.3, "resistivity_times_mean_free_path_1e-16_ohm_m2": 12.9, "lowest_plasma_frequency_eV": 6.34, "highest_plasma_frequency_eV": 6.47, "resistivity_times_mean_free_path_along_best_axis_1e-16_ohm_m2": 12.8, "resistivity_times_mean_free_path_along_worst_axis_1e-16_ohm_m2": 13.0}, "structure": {"cell": {"a": 12.304, "c": 5.618}, "sites": [["Mg", "18f", 0.0475, 0.2267, 0.1981], ["Au", "3a", 0, 0, 0], ["Au", "3b", 0, 0, 0.5], ["Au", "18f", 0.0521, 0.2565, 0.6894]], "relaxed_in": "r²SCAN", "starting_structure": "a calculated one from the Open Quantum Materials Database"}, "ground_state": {"method": "r²SCAN", "program": "dft", "energy_above_hull_meV_per_atom": 9, "magnetic_order": "none"}, "notes_on_the_results": {"notes": ["The plasma frequency is 6.47 eV in the ab plane and 6.34 along c, with a root mean square of 6.43. On their own k-mesh, these sums have 0.26 states per eV and atom at the Fermi level.", "The resistivity times λ is 12.8 × 10⁻¹⁶ Ω m² in the ab plane and 13.0 along c, with a harmonic mean of 12.9."]}, "run_times": {"this_property": ["r²SCAN single point with band energies, 26 runs (14 atoms, 200 k-points): from 11 s (bands at 62 k-points) to 55 s (bands at 861 k-points) on 16 vCPUs (AMD EPYC), summing to 15 min.", "BoltzTraP2, band interpolation and Boltzmann transport, 4 runs (14 atoms, 6 bands): from 12 s (62 irreducible k-points) to 19 s (442 irreducible k-points) on 4 vCPUs (AMD EPYC), summing to 66 s.", "BoltzTraP2, band interpolation and Boltzmann transport, 2 runs (14 atoms, 6 bands): 37 s (3,442 irreducible k-points) and 5.5 min (10,178 irreducible k-points) on 32 vCPUs (AMD EPYC).", "Together these used 7.5 vCPU-hours."]}}